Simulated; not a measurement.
{"formula": "BaAt3", "space_group": "P2_1/m", "property": "band gap", "method": {"name": "HSE06, without phonons or spin–orbit coupling, but for the values that name the coupling", "program": "our DFT code", "known_error": "In our tests HSE06 closed several narrow gaps, of up to 0.3 eV, and an optical one of 0.75 eV. A zero can also be false where the real crystal has a lower symmetry."}, "notes": ["The calculation keeps the crystal's symmetry, so it could miss a gap that needs orbitals or charges to order, or atoms to pair.", "The remaining notes are on the crystal's structure and ground state.", "Nearly all the compounds of At from which the hull is built are copies of like elements' compounds, so a missing competing phase is likelier than usual.", "Spin–orbit coupling, left out unless a result names it, is strong in At. In our r²SCAN tests it raised four astatides' formation energies by 0.2 eV per At atom, lowered KAtF₄'s by as much, and narrowed the astatides' gaps by up to 0.9 eV."], "structure": {"cell": {"a": 6.744, "b": 5.085, "c": 10.992, "beta": 98.81}, "sites": [["Ba", "2e", 0.2058, 0.25, 0.3226], ["At", "2e", 0.0913, 0.25, 0.8556], ["At", "2e", 0.5872, 0.25, 0.8558], ["At", "2e", 0.7362, 0.25, 0.4442]], "relaxed_in": "r²SCAN+rVV10", "starting_structure": "a guess, made by putting other elements into another crystal's structure, with its cell estimated from like compounds, by learned potentials and a fit to DFT's volumes"}, "values": {"band_gap_eV": 0.0, "band_gap_with_spin_orbit_eV": 0.0}, "ground_state": {"method": "r²SCAN+rVV10", "program": "our DFT code", "energy_above_hull_meV_per_atom": 4, "band_gap_eV": 0.0, "band_gap_with_spin_orbit_eV": 0.0, "magnetic_order": "none"}, "repeats": [{"of": "relaxation and ground state", "report": ["VASP relaxed BaAt₃ again in r²SCAN+rVV10, from our DFT code's structure but with its own starting spins, with VASP's own PAW files and energies of the elements. Our DFT code's values are in brackets.", "It has space group P2_1/m, with a = 6.725 Å (6.744 Å), b = 5.083 Å (5.085 Å), c = 11.087 Å (10.992 Å), β = 98.78° (98.81°), and no atom shifted by more than 0.023 Å within the cell.", "Formation energy: −1.376 eV per atom (−1.360).", "Volume: 46.82 Å³ per atom (46.56).", "Gap in HSE06: 0.00 eV (0.00).", "Gap in r²SCAN+rVV10: 0.00 eV (0.00)."], "run_times": {"this_calculation": ["The learned potential PET-OMat, finite-difference Hessian to precondition DFT's relaxation, 3 runs (8 atoms): 8 to 9 s each on 4 vCPUs (AMD EPYC), summing to 26 s.", "Our DFT code, HSE06 single point with band energies (8 atoms, 4 k-points, bands at 3 k-points): 21 s on 16 vCPUs (Intel Xeon)."]}}, {"of": "HSE06 with spin–orbit coupling", "report": ["HSE06 with spin–orbit coupling couldn't be repeated in VASP, which repeats only a gap that is there both with the coupling and without it."]}], "notes_on_the_results": {"notes": ["When HSE06 is made self-consistent with spin–orbit coupling, there is still no gap.", "The remaining notes are on the crystal's structure and ground state.", "Spin–orbit coupling takes the ground state's density of states at the Fermi level from 0.12 to 0.14 per eV per atom."]}, "run_times": {"this_property": ["Our DFT code, HSE06 single point with band energies (8 atoms, 50 k-points, bands at 12 k-points): 62 s on 16 vCPUs (Intel Xeon).", "Our DFT code, r²SCAN+SOC single point with band energies (8 atoms, 80 k-points, with a search for the band edges over many further k-points): 11 min on 16 vCPUs (AMD EPYC).", "Our DFT code, HSE06+SOC single point with band energies (8 atoms, 50 k-points, bands at 2 k-points): 2.9 h on 16 vCPUs (Intel Xeon).", "Our DFT code, r²SCAN single point (8 atoms, 32 k-points): 21 s on 4 vCPUs (Intel Xeon).", "Our DFT code, r²SCAN single point (8 atoms, 252 k-points): 30 s on 16 vCPUs (Intel Xeon).", "Our DFT code, r²SCAN single point with band energies (8 atoms, 120 k-points, bands at 200 k-points): 53 s on 16 vCPUs (Intel Xeon).", "Together these used 50 vCPU-hours."]}}